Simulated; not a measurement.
{"formula": "Ca3Pt2Ga3", "space_group": "Cmcm", "property": "relaxed structure and formation energy", "method": {"name": "r²SCAN", "program": "our DFT code", "known_error": "On alloys and other crystals with few anions or none in our tests, it missed measured formation enthalpies by 0.05 eV per atom and volumes by 1.5% on average. Its competing phases and elements may have used any of our builds. Put on one zero, their energies agreed within 0.13 meV per atom in nine of ten, but about one magnetic run in fifty ended in another state."}, "notes": ["The values with spin–orbit coupling rest on a further run, with no atom moved. All the others leave it out. In our tests on six compounds, our DFT code and VASP differed by 0.01 eV per atom on average in the coupling's effect on the formation energy.", "The hull is built from a list of measured and predicted phases of these elements, in the same method. Most of those were relaxed by a learned potential and then loosely by DFT, which in a few left the potential's cell as it was.", "In our tests the cohesive energies of 22 transition metals missed by 0.4 eV per atom on average, and a compound carries its elements' errors in proportion.", "The states at the Fermi level are averaged over about 0.1 eV.", "A label such as Ca1 counts that element's sites, in the structure's order.", "The formation energy is relative to fcc Ca, fcc Pt and α-Ga.", "Our list of phases has no other structure of this formula, so none was compared."], "values": {"formation_energy_eV_per_atom": -0.868, "energy_above_hull_meV_per_atom": 25, "cohesive_energy_eV_per_atom": 4.13, "band_gap_eV": 0.0, "states_at_fermi_level_per_eV_per_atom": 0.55, "unenhanced_sommerfeld_coefficient_mJ_per_K2_per_mol_of_atoms": 1.3, "density_g_per_cm3": 6.89, "volume_Å3_per_atom": 21.69, "magnetic_order": "none", "formation_energy_with_spin_orbit_eV_per_atom": -0.855, "band_gap_with_spin_orbit_eV": 0.0, "states_at_fermi_level_with_spin_orbit_per_eV_per_atom": 0.54, "dimensions_of_bonding": 3, "is_polar": false, "nearest_neighbours_Å": {"Pt–Ga": 2.53, "Ca–Ga": 3.03, "Ca–Pt": 3.04}, "neighbours": {"Ca1": "5 Ga (2 at 3.03 and 3 at 3.18 Å), 4 Pt at 3.22 Å and 6 Ca (2 at 3.73 and 4 at 3.78 Å)", "Ca2": "4 Pt (1 at 3.04, 2 at 3.13 and 1 at 3.45 Å), 7 Ga at 3.16 to 3.32 Å and 4 Ca (1 at 3.60, 1 at 3.73 and 2 at 3.78 Å)", "Pt": "4 Ga (1 at 2.53, 2 at 2.54 and 1 at 2.64 Å) and 6 Ca at 3.04 to 3.45 Å", "Ga1": "2 Pt at 2.53 Å (121° apart) and 7 Ca (2 at 3.03, 1 at 3.18 and 4 at 3.22 Å)", "Ga2": "3 Pt (2 at 2.54 and 1 at 2.64 Å), 1 Ga at 3.07 Å and 6 Ca at 3.16 to 3.32 Å"}, "shortest_distances_of_other_pairs_Å": {"Pt–Pt": 3.88}, "lowest_mixture_of_other_formulas": [{"formula": "Ca3Pt2Ga2", "space_group": "Pbcm", "share_of_atoms": 0.438, "formation_energy_eV_per_atom": -0.936, "structure_is_from": "the Materials Project"}, {"formula": "CaPtGa", "space_group": "Pnma", "share_of_atoms": 0.375, "formation_energy_eV_per_atom": -0.989, "structure_is_from": "the Materials Project"}, {"formula": "CaGa2", "space_group": "P6_3/mmc", "share_of_atoms": 0.188, "formation_energy_eV_per_atom": -0.601, "structure_is_from": "the Materials Project"}], "energy_above_that_mixture_meV_per_atom": 25}, "structure": {"cell": {"a": 4.414, "b": 10.515, "c": 14.952}, "sites": [["Ca", "4c", 0, 0.1319, 0.25], ["Ca", "8f", 0, 0.4227, 0.1075], ["Pt", "8f", 0, 0.2885, 0.603], ["Ga", "4c", 0, 0.8299, 0.25], ["Ga", "8f", 0, 0.1361, 0.0376]], "relaxed_in": "r²SCAN", "before_relaxation": {"source": "a guess, made by putting other elements into a known structure and scaling its cell", "space_group": "Cmcm", "cell": {"a": 4.244, "b": 10.965, "c": 15.383}, "sites": [["Ca", "4c", 0, 0.1392, 0.25], ["Ca", "8f", 0, 0.437, 0.1072], ["Pt", "8f", 0, 0.2754, 0.6075], ["Ga", "4c", 0, 0.8403, 0.25], ["Ga", "8f", 0, 0.1597, 0.0379]]}}, "notes_on_the_results": {"notes": ["DFT reaches this structure both by itself and after a learned potential has taken the relaxation's first steps. No distortion of lower symmetry was looked for, except any that an order of spins or orbitals brings, so the crystal may be unstable against one.", "No moments survive from a start with parallel spins."]}, "run_times": {"relaxation_and_ground_state": ["The learned potential PET-MAD, first guess at the structure, which DFT may not use (16 atoms): 9 s on 4 vCPUs (Intel Xeon).", "Our DFT code, r²SCAN single point, 3 runs (16 atoms): from 27 s (30 k-points, spin-polarised) to 38 s (40 k-points, spin-polarised) on 4 vCPUs (Intel Xeon), summing to 96 s.", "Our DFT code, r²SCAN single point, 2 runs (16 atoms): 9 s (288 k-points) and 46 s (120 k-points, spin-polarised, light settings) on 16 vCPUs.", "Our DFT code, r²SCAN relaxation, 2 runs (16 atoms): 19 s (120 k-points, 5 steps) and 44 s (40 k-points, 10 steps) on 16 vCPUs (Intel Xeon).", "Our DFT code, r²SCAN single point with band energies (16 atoms, 180 k-points, bands at 147 k-points): 72 s on 16 vCPUs (Intel Xeon).", "Our DFT code, r²SCAN single point with density of states (16 atoms, 54 k-points, 432-point k-mesh for the density of states): 31 s on 16 vCPUs (Intel Xeon).", "Our DFT code, r²SCAN+SOC single point with density of states (16 atoms, 54 k-points, 432-point k-mesh for the density of states): 85 s on 16 vCPUs (Intel Xeon).", "Together these used 89 vCPU-minutes."]}}